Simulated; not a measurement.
{"title": "On ZnF₂(110) with one added ZnF₂ unit, one Zn atom takes 2 Br in exchange for the surface's halide", "sort": "ligand exchange", "process": "A model of a step in thermal atomic layer etching. Materials and reagents are varied systematically, so this pair needn't be a known or workable etch.", "surface": "ZnF₂(110) with one added ZnF₂ unit. The reacting atom is the added Zn. It starts with 5 F as neighbours, of which no F is terminal.", "notation": "Each energy is that of its equation's right side less the left, so it's negative where energy is released. What isn't in square brackets is a gas.", "series": [{"series": "On fluorides and fluorinated surfaces, a metal atom takes 2 Br in exchange for the surface's halide", "what_changes": "the surface", "here": "ZnF₂(110) with one added ZnF₂ unit"}, {"series": "On ZnF₂(110) with one added ZnF₂ unit, one Zn atom takes 2 of an anionic ligand in exchange for the surface's halide", "what_changes": "the ligand", "here": "Br"}, {"series": "On ZnF₂(110) with one added ZnF₂ unit, one Zn atom takes one Br after another", "what_changes": "their number", "here": 2}, {"series": "On fluorides and fluorinated surfaces, a metal atom takes as many Br as its valence", "what_changes": "the surface", "here": "ZnF₂(110) with one added ZnF₂ unit"}], "method": {"slab": "The slab was cut from the crystal, at r²SCAN+rVV10's lattice, as a stoichiometric and nonpolar one whose ending the learned potential PET-MAD chose. Both its sides were relaxed in r²SCAN+rVV10 before its lowest atoms were held. One formula unit was then put on top, in the lowest place that the potential found, as a model of a rough surface. For this record DFT relaxed all but the 40 held atoms of the slab's 147 (Zn₄₉F₉₈), in a periodic cell of 13.24 by 14.13 Å at 62° (1.65 nm²) that is 30 Å high.", "dft": "Plane-wave PAW DFT in our DFT code, with a cutoff of 570 eV (around which the plane waves fade out), the Γ point alone, Gaussian smearing of 0.02 eV and a dipole correction. Each gas is one molecule in a box, at the same cutoff. Structures were converged on r²SCAN+rVV10's own forces, to 0.03 eV/Å unless a doubt says otherwise, by our optimiser, in which a learned potential only chooses the next point. Each energy is then a single point with a search for lower electronic states, magnetic ones included. The values in HSE06-D3(BJ), rev-vdW-DF2, RPBE and ωB97M-V are such single points on r²SCAN+rVV10's structures, and not those methods' own minima or saddles. RPBE has no dispersion term, so can put a state that dispersion binds, as it does a large adsorbed molecule, far too high.", "search": "Each changed surface was searched with the potential PET-MAD-S 1.6, learned from r²SCAN without spin, with D3(BJ) added, in 144 to 480 relaxations from random starts, short hot dynamics, ligands placed anew and hops of anions. Only forms in which every ligand is whole and bonded to the reacting atom, and no other metal atom has moved by over 1.6 Å, were counted. Those counts include a deeper search, from new starts and with more moves of anions, for the surface with 2 Br on its Zn atom and 2 F fewer and the surface without its Zn atom and 2 F. The vacancy was also searched without the limit on moves, which gained 0.1 eV at most. Molecules' shapes and spins were searched with the learned potential OrbMol-v2. DFT relaxed the lowest one or few of each, and its own lowest is given. A lower form may exist.", "crystal": "The bulk crystal is ZnF₂ in the space group P4_2/mnm, relaxed in r²SCAN+rVV10, with a 5×5×7 mesh of k-points."}, "known_errors": ["This sort missed our check against the temperatures at which chlorosilanes and TiCl₄ begin to etch fluoride powders, which tests only an order. Over 17 cases, the energy of an atom's whole removal from one flat face in r²SCAN+rVV10 put 28 of 38 like pairs (74%) in the measured order, where the mark was 75% and chance gives 50%. Those cases rest on seven slabs, and no other ligand or sort of surface was tested.", "A search with twice the effort and another seed led DFT to a form of one of the changed surfaces over 0.1 eV lower in 11 of 46 repeated cases (by up to 1.33 eV). Those repeats were made without any deeper search. On halides, slabs with 1.5 to 2.1 times the atoms changed 12 cases' energies by 0.076 eV on average (2.1% of their mean size), and by at most 0.22. VASP, on the same structures and where it found the same total moments, changed 26 cases' energies by 0.035 eV on average (1.3% of their mean size), and by at most 0.18. A finer k-mesh changed 24 cases' energies by 0.007 eV on average (0.2% of their mean size), and by at most 0.08.", "With two or more ligands on the atom, one search alone can miss a far lower form. ", "Molecules and crystals passed our check of the changes between like cases, against measured or tabulated enthalpies, which include the vibrations that these energies lack. r²SCAN+rVV10's mean errors, with their shares of the enthalpies' mean size, were 0.17 eV (5%) for 19 sublimations of halides, 0.10 eV (9%) for 13 gaseous dimers and adducts, 0.31 eV (33%) for 9 gas reactions that each exchange two to four F for Cl (half of it from InF₃ alone) and 0.33 eV (35%) for 4 reactions that form gaseous acetylacetonates. In the first two groups its values mostly lie above the enthalpies. On r²SCAN+rVV10's structures the four shares were 4, 8, 50 and 52% in HSE06-D3(BJ); 11, 10, 39 and 46% in rev-vdW-DF2; 43, 42, 41 and 53% in RPBE; 4, 5, 35 and 24% in ωB97M-V.", "Energies are electronic ones, extrapolated to no smearing, with no zero-point, thermal or entropy terms and no spin–orbit coupling. They hold for this slab and coverage, and the slab's size wasn't varied for this case.", "These are differences between minima. No barrier was calculated, nor any decomposition of the ligands, and each gas is the one written molecule, though some would condense or form larger ones."], "values": [{"quantity": "energy to take up the last ligand from its acid", "definition": "[the surface with 1 Br on its Zn atom and 1 F fewer] + HBr → [the surface with 2 Br on its Zn atom and 2 F fewer] + HF", "eV": {"r²SCAN+rVV10": -0.42, "HSE06-D3(BJ)": -0.6, "rev-vdW-DF2": -0.45, "RPBE": -0.3, "ωB97M-V": -0.46}, "agreement": "The 4 methods with dispersion agree on the sign, and span 0.18 eV, or 43% of r²SCAN+rVV10's value. RPBE, without dispersion, has the same sign as r²SCAN+rVV10."}, {"quantity": "energy for the atom to leave with its ligands", "definition": "[the surface with 2 Br on its Zn atom and 2 F fewer] → [the surface without its Zn atom and 2 F] + ZnBr₂", "eV": {"r²SCAN+rVV10": 1.9, "HSE06-D3(BJ)": 1.65, "rev-vdW-DF2": 1.29, "RPBE": -0.05, "ωB97M-V": 1.74}, "agreement": "The 4 methods with dispersion agree on the sign, and span 0.61 eV, or 32% of r²SCAN+rVV10's value. RPBE, without dispersion, has the opposite sign to r²SCAN+rVV10."}, {"quantity": "energy for the atom to leave as its plain halide", "definition": "[the starting surface] → [the surface without its Zn atom and 2 F] + ZnF₂", "eV": {"r²SCAN+rVV10": 2.56, "HSE06-D3(BJ)": 2.16, "rev-vdW-DF2": 1.79, "RPBE": 0.72, "ωB97M-V": 2.41}, "agreement": "The 4 methods with dispersion agree on the sign, and span 0.77 eV, or 30% of r²SCAN+rVV10's value. RPBE, without dispersion, has the same sign as r²SCAN+rVV10."}, {"quantity": "energy of the whole removal from this site", "definition": "[the starting surface] + 2 HBr → [the surface without its Zn atom and 2 F] + ZnBr₂ + 2 HF", "eV": {"r²SCAN+rVV10": 0.91, "HSE06-D3(BJ)": 0.33, "rev-vdW-DF2": 0.25, "RPBE": -0.83, "ωB97M-V": 0.7}, "agreement": "The 4 methods with dispersion agree on the sign, and span 0.66 eV, or 73% of r²SCAN+rVV10's value. RPBE, without dispersion, has the opposite sign to r²SCAN+rVV10."}, {"quantity": "energy of the whole removal from the bulk crystal", "definition": "[one Zn atom's share of the bulk crystal] + 2 HBr → ZnBr₂ + 2 HF", "eV": {"r²SCAN+rVV10": 1.2, "HSE06-D3(BJ)": 0.75, "rev-vdW-DF2": 0.64, "RPBE": -0.28, "ωB97M-V": 1.02}, "agreement": "The 4 methods with dispersion agree on the sign, and span 0.56 eV, or 47% of r²SCAN+rVV10's value. RPBE, without dispersion, has the opposite sign to r²SCAN+rVV10."}, {"quantity": "energy to take up the last ligand from another reagent", "definition": "[the surface with 1 Br on its Zn atom and 1 F fewer] + SiBr₄ → [the surface with 2 Br on its Zn atom and 2 F fewer] + SiFBr₃", "eV": {"r²SCAN+rVV10": -0.97, "HSE06-D3(BJ)": -1.01, "rev-vdW-DF2": -0.93, "RPBE": -0.76, "ωB97M-V": -0.99}, "agreement": "The 4 methods with dispersion agree on the sign, and span 0.08 eV, or 8% of r²SCAN+rVV10's value. RPBE, without dispersion, has the same sign as r²SCAN+rVV10."}, {"quantity": "energy of the whole removal from this site by that reagent", "definition": "[the starting surface] + 2 SiBr₄ → [the surface without its Zn atom and 2 F] + ZnBr₂ + 2 SiFBr₃", "eV": {"r²SCAN+rVV10": -0.19, "HSE06-D3(BJ)": -0.48, "rev-vdW-DF2": -0.71, "RPBE": -1.75, "ωB97M-V": -0.37}, "agreement": "The 4 methods with dispersion agree on the sign, and span 0.52 eV, at least twice the size of r²SCAN+rVV10's value. RPBE, without dispersion, has the same sign as r²SCAN+rVV10."}], "states": {"about": "All of these are r²SCAN+rVV10's, unless a key names another method. An atom's number is its place in the cell, and a bonded neighbour is any atom within about 1.3 times the sum of the covalent radii. A slab's gap and edges are those of the whole thin slab at its k-points, surface states and underside included, so they aren't the material's own. Where a molecule has no bound empty level, its LUMO is a state of its box. The dipole is the whole cell's, and is positive where its positive end is on top. Numbers differ from state to state. Positions are those of the reacting atom, its ligands and their bonded neighbours, or of the atoms around a vacancy, with the vacuum along +z.", "each": [{"state": "the starting surface", "formula": "Zn₄₉F₉₈", "bonded_neighbours_Å": {"Zn145": "F146 1.90, F147 1.90, F131 2.05, F130 2.05, F100 2.15"}, "bonds_that_tie_it_to_the_surface_Å": {"Zn145": [1.9, 1.9, 2.05, 2.05, 2.15]}, "bader_charges_e": {"Zn145": 1.5}, "gap_eV": {"r²SCAN+rVV10": 3.8, "HSE06-D3(BJ)": 5.57}, "band_edges_from_the_vacuum_eV": {"r²SCAN+rVV10": {"highest_filled": -8.2, "lowest_empty": -4.39}, "HSE06-D3(BJ)": {"highest_filled": -9.48, "lowest_empty": -3.92}}, "dipole_e_Å": 0.12, "positions_Å": "F100 11.35 7.80 13.61; F130 13.14 6.45 15.10; F131 13.14 9.15 15.11; Zn145 11.72 7.80 15.73; F146 10.47 6.38 15.80; F147 10.47 9.23 15.80"}, {"state": "the surface with 1 Br on its Zn atom and 1 F fewer", "formula": "Zn₄₉BrF₉₇", "other_starts_relaxed_by_dft_lie_higher_by_eV": [0.14, 0.41, 0.41], "bonded_neighbours_Å": {"Zn145": "F146 1.92, F130 2.01, F131 2.15, F100 2.16, Br147 2.35"}, "bonds_that_tie_it_to_the_surface_Å": {"Zn145": [1.92, 2.01, 2.15, 2.16]}, "ligands'_bonds_to_metal_atoms_Å": ["Br: Br147–Zn44 2.51, Br147–Zn145 2.35"], "rise_from_its_starting_place_Å": 0.09, "bader_charges_e": {"Zn145": 1.36, "Br147": -0.48}, "gap_eV": {"r²SCAN+rVV10": 3.5, "HSE06-D3(BJ)": 4.55}, "dipole_e_Å": 0.13}, {"state": "the surface with 2 Br on its Zn atom and 2 F fewer", "formula": "Zn₄₉Br₂F₉₆", "other_starts_relaxed_by_dft_lie_higher_by_eV": [0.01, 0.21, 0.21], "bonded_neighbours_Å": {"Zn144": "F130 2.08, F129 2.10, F145 2.15, Br146 2.40, Br147 2.41"}, "bonds_that_tie_it_to_the_surface_Å": {"Zn144": [2.08, 2.1, 2.15]}, "ligands'_bonds_to_metal_atoms_Å": ["Br: Br146–Zn43 2.48, Br146–Zn144 2.40", "Br: Br147–Zn44 2.48, Br147–Zn144 2.41"], "rise_from_its_starting_place_Å": 0.16, "bader_charges_e": {"Zn144": 1.25, "Br146": -0.5, "Br147": -0.5, "sum over the ligands": -1.0}, "gap_eV": {"r²SCAN+rVV10": 3.18, "HSE06-D3(BJ)": 4.19}, "band_edges_from_the_vacuum_eV": {"r²SCAN+rVV10": {"highest_filled": -7.56, "lowest_empty": -4.37}, "HSE06-D3(BJ)": {"highest_filled": -8.09, "lowest_empty": -3.9}}, "dipole_e_Å": 0.13, "positions_Å": "Zn43 9.91 6.18 13.99; Zn44 9.91 9.43 13.98; F129 13.17 6.46 15.11; F130 13.17 9.15 15.11; Zn144 11.77 7.81 15.89; F145 11.31 7.80 13.78; Br146 10.32 5.97 16.42; Br147 10.31 9.65 16.42"}, {"state": "HBr", "formula": "HBr", "bonded_neighbours_Å": {"H1": "Br2 1.42"}, "bader_charges_e": {"H1": 0.13, "Br2": -0.13}}, {"state": "HF", "formula": "HF", "bonded_neighbours_Å": {"H1": "F2 0.92"}, "bader_charges_e": {"H1": 0.72, "F2": -0.72}}, {"state": "the surface without its Zn atom and 2 F", "formula": "Zn₄₈F₉₆", "bonded_neighbours_Å": {"F100": "Zn43 2.00, Zn44 2.00, Zn24 2.08", "F130": "Zn24 1.93, Zn22 1.93", "F131": "Zn24 1.93, Zn26 1.93", "Zn43": "F87 1.96, F100 2.00, F97 2.00, F120 2.00, F123 2.00", "Zn44": "F91 1.96, F103 2.00, F100 2.00, F123 2.00, F126 2.00"}, "gap_eV": {"r²SCAN+rVV10": 3.8, "HSE06-D3(BJ)": 5.56}, "dipole_e_Å": -0.01, "positions_Å": "Zn43 9.97 6.24 13.81; Zn44 9.97 9.36 13.81; F100 11.21 7.80 13.89; F130 13.21 6.24 15.13; F131 13.22 9.36 15.13"}, {"state": "ZnBr₂", "formula": "ZnBr₂", "bonded_neighbours_Å": {"Zn1": "Br2 2.19, Br3 2.19"}, "bader_charges_e": {"Zn1": 0.95, "Br2": -0.47, "Br3": -0.47}, "homo_lumo_gap_eV": {"r²SCAN+rVV10": 5.29, "HSE06-D3(BJ)": 6.05}, "positions_Å": "Zn1 8.00 8.00 8.00; Br2 9.18 6.50 6.92; Br3 6.83 9.50 9.08"}, {"state": "ZnF₂", "formula": "ZnF₂", "bonded_neighbours_Å": {"Zn1": "F3 1.71, F2 1.71"}, "bader_charges_e": {"Zn1": 1.36, "F3": -0.68}}, {"state": "SiBr₄", "formula": "SiBr₄", "bonded_neighbours_Å": {"Si1": "Br4 2.19, Br3 2.19, Br5 2.19, Br2 2.19"}, "bader_charges_e": {"Si1": 2.72, "Br5": -0.68}}, {"state": "SiFBr₃", "formula": "SiBr₃F", "bonded_neighbours_Å": {"Si1": "F2 1.58, Br3 2.18, Br4 2.18, Br5 2.18"}, "bader_charges_e": {"Si1": 2.94, "F2": -0.86, "Br5": -0.69}}]}, "run_times": ["r²SCAN+rVV10 relaxation in our DFT code, with the learned potential PET-MAD choosing the steps, 11 runs (144 to 147 atoms): 58 to 244 s each on 16 vCPUs (AMD EPYC, Intel Xeon).", "r²SCAN+rVV10 single point in our DFT code, with a search for lower electronic states, 11 runs (144 to 147 atoms): 62 to 249 s each on 16 vCPUs (AMD EPYC, Intel Xeon, Intel Xeon 6975P-C, Intel Xeon Platinum 8488C).", "search for low forms with the learned potential PET-MAD and D3(BJ), 8 runs (144 to 147 atoms): 1,535 to 5,389 s each on 16 vCPUs (AMD EPYC, Intel Xeon).", "rev-vdW-DF2 single point in our DFT code, with a search for lower electronic states, 5 runs (144 to 147 atoms): 58 to 203 s each on 16 vCPUs (AMD EPYC, AMD EPYC 9755, Intel Xeon).", "RPBE single point in our DFT code, with a search for lower electronic states, 5 runs (144 to 147 atoms): 43 to 118 s each on 16 vCPUs (AMD EPYC, Intel Xeon, Intel Xeon 6975P-C).", "HSE06-D3(BJ) single point in our DFT code, with a search for lower electronic states, 3 runs (144 to 147 atoms): 328 to 779 s each on 16 vCPUs (AMD EPYC, Intel Xeon).", "ωB97M-V single point in our DFT code, with a search for lower electronic states, 3 runs (144 to 147 atoms): 1,286 to 1,938 s each on 16 vCPUs (AMD EPYC, Intel Xeon).", "HSE06-D3(BJ) single point in our DFT code, with a search for lower electronic states, 2 runs (147 atoms): 16 to 18 s each on one H100.", "ωB97M-V single point in our DFT code, with a search for lower electronic states, 2 runs (147 atoms): 44 to 45 s each on one H100.", "search for a molecule's low forms with the learned potential OrbMol-v2, 6 runs (2 to 5 atoms): 9 to 16 s each on 8 vCPUs (AMD EPYC, Intel Xeon).", "r²SCAN+rVV10 relaxation of a molecule in our DFT code, with the learned potential OrbMol-v2 choosing the steps, 6 runs (2 to 5 atoms): 12 to 22 s each on 16 vCPUs (AMD EPYC).", "r²SCAN+rVV10 single point of a molecule in our DFT code, with a search for lower electronic states, 6 runs (2 to 5 atoms): 30 to 40 s each on 8 vCPUs (AMD EPYC).", "rev-vdW-DF2 single point of a molecule in our DFT code, with a search for lower electronic states, 6 runs (2 to 5 atoms): 16 to 39 s each on 8 vCPUs (AMD EPYC).", "RPBE single point of a molecule in our DFT code, with a search for lower electronic states, 6 runs (2 to 5 atoms): 9 to 18 s each on 8 vCPUs (AMD EPYC).", "HSE06-D3(BJ) single point of a molecule in our DFT code, with a search for lower electronic states, 3 runs (2 to 3 atoms): 19 to 22 s each on 8 vCPUs (AMD EPYC).", "ωB97M-V single point of a molecule in our DFT code, with a search for lower electronic states, 3 runs (2 to 3 atoms): 59 to 66 s each on 8 vCPUs (AMD EPYC).", "HSE06-D3(BJ) single point of a molecule in our DFT code, with a search for lower electronic states, 3 runs (3 to 5 atoms): 9 to 11 s each on one H200.", "ωB97M-V single point of a molecule in our DFT code, with a search for lower electronic states, 2 runs (3 to 5 atoms): 17 to 19 s each on one H200.", "ωB97M-V single point of a molecule in our DFT code, with a search for lower electronic states (5 atoms): 17 s on one H100.", "r²SCAN+rVV10 single point of the bulk crystal in our DFT code, with a search for lower electronic states (6 atoms): 3 s on 16 vCPUs (AMD EPYC).", "rev-vdW-DF2 single point of the bulk crystal in our DFT code, with a search for lower electronic states (6 atoms): 4 s on 16 vCPUs (AMD EPYC).", "RPBE single point of the bulk crystal in our DFT code, with a search for lower electronic states (6 atoms): 3 s on 16 vCPUs (AMD EPYC).", "HSE06-D3(BJ) single point of the bulk crystal in our DFT code, with a search for lower electronic states (6 atoms): 47 s on 16 vCPUs (AMD EPYC).", "ωB97M-V single point of the bulk crystal in our DFT code, with a search for lower electronic states (6 atoms): 15 s on one H200."]}